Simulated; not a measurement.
{"material": "Bi(0001) on VN(110) (rock salt structure)", "family": "metal films on conducting carbides and nitrides", "design": {"metal": "Bi(0001)", "substrate": "VN(110)"}, "interface": "Bi(0001) on VN(110) (rock salt structure)", "metal_structure": "α-arsenic", "model": "A clean film on a clean face, at 0 K. It is strained to a common cell with at least six of its atoms to a layer, and never to a smaller one or a multiple of that, even where the two lattices match, so it usually meets the face at many different sites. The work of adhesion is the work to part them, or twice the metal's surface energy if that is less. The contact angle follows from it by the Young–Dupré equation.", "method": "r²SCAN+rVV10 with PAW at 450 eV, in the DFT code. The learned potential PET-MAD searched for the face's reconstruction and the film's placing, and DFT relaxed the lowest that it found, with the ceramic's lower half held and the film's outer layers rigid. There is no dipole correction. Each material's crystal and surface energy, and an insulator's band edges, were calculated once beforehand, and aren't among this design's timed runs.", "check_against_measurements": {"summary": "The work of adhesion was compared with published wetting, mostly read at second hand (Samsonov 1980, Xiao 1996, Nicholas 1998, Frage 2002, and others). Nearly all is of liquid drops, whose works were divided by 0.78, the median ratio of the liquids' measured tensions to the calculated surface energies. Only six pairs on these crystals were scored, too few for a verdict. Changes between Ag, Cu, Co and Ni on TiN were 0.89 J/m² off, against 1.68 for predicting none. The one change of substrate was 2.7 J/m² off, against a single doubtful angle for Co on ZrN, so the least change is supported only for a change of metal. On TiN and TiC, Ag, Cu, Co and Sn came out 0.5 to 1.2 J/m² too high. Pairs that reacted in the laboratory or were disputed were left out, though some are allowed here, such as Co on TiC. The angle was not scored, and the height is unchecked. Those six are all on the rock salt structure. Two that were found later, Cu on Mo₂C and Ag on Ti₂SnC, were missed by 0.1 and 0.2 J/m². The second was calculated to wet fully, so its value is just twice silver's surface energy. The other structures are unchecked, as are films of Sb, Bi and compounds.", "properties": {"work of adhesion": {"bar": "missed, with an error in a change of 1.30 J/m² where at most 0.45 was allowed, on 4 independent changes where 8 were needed", "least_change_taken_as_resolved": "1.5 J/m²"}}}, "warnings": ["There is no spin–orbit coupling, which weakens the bonds of metallic bismuth, and lowers the conduction edge of a compound of lead or bismuth."], "work_of_adhesion_J_per_m2": 0.62, "work_to_part_J_per_m2": 1.27, "work_to_part_before_sides_relax_J_per_m2": 1.37, "work_to_part_by_PET_MAD_J_per_m2": 0.89, "given_back_as_sides_relax_J_per_m2": {"film": 0.03, "ceramic": 0.07}, "contact_angle_degrees": 0, "metal_surface_energy_J_per_m2": 0.31, "ceramic_surface_energy_mean_of_both_faces_J_per_m2": 2.5, "first_layer_above_highest_ceramic_atom_angstrom": 2.34, "first_layer_to_nearest_ceramic_atom": {"Bi–V": {"least_angstrom": 2.74, "mean_angstrom": 2.8, "film_atoms": 6, "film_atoms_near_the_least": 6, "near_means_within_angstrom": 0.35}, "Bi–N": {"least_angstrom": 3.24, "mean_angstrom": 3.28, "film_atoms": 6, "film_atoms_near_the_least": 6, "near_means_within_angstrom": 0.35}}, "in_the_top_angstrom_of_a_cell_of_the_bare_face": "1 N and 1 V", "area_angstrom2": 106.6, "film_principal_strains": [0.0559, -0.0492], "angle_as_laid_between_film_shortest_in_plane_bond_and_face_shortest_repeat_degrees": 0.0, "k_mesh": [3, 2, 1], "crystals": ["Bi is indexed in R-3m, with a = 4.521 Å, c = 12.034 Å, as DFT relaxed it. It started from the Crystallography Open Database's entry 9009658, which PET-MAD relaxed first."], "structure_relaxed_by_PET_MAD": {"cell_angstrom": [[-8.682, 0.0, 0.0], [-2.894, -12.278, 0.0], [0.0, 0.0, 30.427]], "elements": ["V", "V", "V", "V", "V", "V", "V", "V", "V", "N", "N", "N", "N", "N", "N", "N", "N", "N", "V", "V", "V", "V", "V", "V", "V", "V", "V", "N", "N", "N", "N", "N", "N", "N", "N", "N", "V", "V", "V", "V", "V", "V", "V", "V", "V", "N", "N", "N", "N", "N", "N", "N", "N", "N", "V", "V", "V", "V", "V", "V", "V", "V", "V", "N", "N", "N", "N", "N", "N", "N", "N", "N", "V", "V", "V", "V", "V", "V", "V", "V", "V", "N", "N", "N", "N", "N", "N", "N", "N", "N", "V", "V", "V", "V", "V", "V", "V", "V", "V", "N", "N", "N", "N", "N", "N", "N", "N", "N", "Bi", "Bi", "Bi", "Bi", "Bi", "Bi", "Bi", "Bi", "Bi", "Bi", "Bi", "Bi", "Bi", "Bi", "Bi", "Bi", "Bi", "Bi", "Bi", "Bi", "Bi", "Bi", "Bi", "Bi", "Bi", "Bi", "Bi", "Bi", "Bi", "Bi", "Bi", "Bi", "Bi", "Bi", "Bi", "Bi"], "positions_angstrom": [[-7.231, -6.138, 5.753], [-7.231, -2.046, 5.753], [-4.337, -6.138, 5.753], [-4.337, -2.046, 5.753], [-7.231, -10.231, 5.753], [-10.125, -6.138, 5.753], [-1.443, -2.046, 5.753], [-4.337, -10.231, 5.753], [-10.125, -10.231, 5.753], [-7.23, -8.184, 5.5], [-7.23, -4.092, 5.5], [-4.336, -8.184, 5.5], [-4.336, -4.092, 5.5], [-7.23, -12.277, 5.5], [-10.124, -8.184, 5.5], [-1.442, -4.092, 5.5], [-4.336, -12.277, 5.5], [-10.124, -12.277, 5.5], [-8.674, -8.189, 6.801], [-8.674, -4.096, 6.801], [-5.78, -8.189, 6.801], [-5.78, -4.096, 6.801], [-5.78, -0.004, 6.801], [-2.886, -8.189, 6.801], [-2.886, -4.096, 6.801], [-2.886, -0.004, 6.801], [-8.674, -0.004, 6.801], [-8.679, -6.142, 6.971], [-8.679, -2.05, 6.971], [-5.785, -6.142, 6.971], [-5.785, -2.05, 6.971], [-8.679, -10.235, 6.971], [-2.891, -6.142, 6.971], [-2.891, -2.05, 6.971], [-5.785, -10.235, 6.971], [-2.891, -10.235, 6.971], [-7.235, -6.139, 8.432], [-7.235, -2.046, 8.432], [-4.341, -6.139, 8.432], [-4.341, -2.046, 8.432], [-7.235, -10.232, 8.432], [-1.447, -6.139, 8.432], [-1.447, -2.046, 8.432], [-4.341, -10.232, 8.432], [-10.129, -10.232, 8.432], [-7.235, -8.185, 8.432], [-7.235, -4.093, 8.432], [-4.341, -8.185, 8.432], [-4.341, -4.093, 8.432], [-4.341, 0.0, 8.432], [-10.129, -8.185, 8.432], [-1.447, -4.093, 8.432], [-1.447, 0.0, 8.432], [-7.235, 0.0, 8.432], [-8.694, -8.009, 9.798], [-8.682, -3.916, 9.807], [-5.782, -8.01, 9.799], [-5.798, -3.919, 9.804], [-5.782, 0.177, 9.802], [-2.898, -8.008, 9.808], [-2.893, -3.919, 9.801], [-2.901, 0.174, 9.808], [-0.009, 0.176, 9.8], [-8.681, -6.029, 9.891], [-8.685, -1.932, 9.894], [-5.788, -6.029, 9.894], [-5.787, -1.935, 9.888], [-8.685, -10.118, 9.892], [-2.894, -6.025, 9.894], [-2.893, -1.938, 9.895], [-5.787, -10.119, 9.89], [-2.894, -10.122, 9.895], [-7.237, -6.005, 11.52], [-7.244, -1.954, 11.513], [-4.344, -6.045, 11.516], [-4.339, -1.918, 11.526], [-7.239, -10.145, 11.508], [-1.454, -6.033, 11.528], [-1.452, -1.934, 11.523], [-4.339, -10.114, 11.531], [-10.134, -10.102, 11.523], [-7.234, -8.071, 11.303], [-7.236, -3.981, 11.299], [-4.341, -8.077, 11.309], [-4.336, -3.978, 11.305], [-4.341, 0.108, 11.3], [-10.128, -8.069, 11.306], [-1.453, -3.98, 11.31], [-1.441, 0.116, 11.308], [-7.24, 0.116, 11.303], [-8.656, -8.074, 12.586], [-8.699, -3.956, 12.572], [-5.814, -8.047, 12.589], [-5.764, -3.988, 12.572], [-8.706, -12.137, 12.572], [-2.894, -8.059, 12.579], [-2.907, -3.959, 12.604], [-5.77, -12.162, 12.572], [-2.88, -12.155, 12.601], [-8.684, -6.031, 12.769], [-8.679, -1.907, 12.786], [-5.789, -6.025, 12.788], [-5.794, -1.925, 12.757], [-8.679, -10.105, 12.783], [-2.895, -5.997, 12.783], [-2.898, -1.94, 12.795], [-5.794, -10.097, 12.766], [-2.896, -10.129, 12.79], [-9.762, -12.102, 15.248], [-12.179, -16.232, 15.311], [-14.556, -20.334, 15.359], [-13.975, -12.126, 15.322], [-16.377, -16.179, 15.252], [-10.177, -20.263, 15.224], [-12.358, -21.786, 16.848], [-11.882, -13.632, 16.895], [-14.333, -17.712, 16.904], [-16.772, -21.779, 16.884], [-16.253, -13.558, 16.831], [-9.949, -17.656, 16.82], [-7.238, -11.011, 19.302], [-9.65, -15.104, 19.302], [-12.062, -19.197, 19.302], [-11.579, -11.011, 19.302], [-13.991, -15.104, 19.302], [-16.403, -19.197, 19.302], [-9.489, -12.376, 20.915], [-11.901, -16.468, 20.915], [-14.313, -20.561, 20.915], [-13.83, -12.376, 20.915], [-16.242, -16.468, 20.915], [-9.972, -20.561, 20.915], [-12.222, -21.925, 23.314], [-11.74, -13.74, 23.314], [-14.152, -17.832, 23.314], [-16.564, -21.925, 23.314], [-16.081, -13.74, 23.314], [-9.811, -17.832, 23.314], [-7.238, -11.011, 24.926], [-9.65, -15.104, 24.926], [-12.062, -19.197, 24.926], [-11.579, -11.011, 24.926], [-13.991, -15.104, 24.926], [-16.403, -19.197, 24.926]]}, "structure_relaxed_by_DFT": {"cell_angstrom": [[-8.682, 0.0, 0.0], [-2.894, -12.278, 0.0], [0.0, 0.0, 30.427]], "elements": ["V", "V", "V", "V", "V", "V", "V", "V", "V", "N", "N", "N", "N", "N", "N", "N", "N", "N", "V", "V", "V", "V", "V", "V", "V", "V", "V", "N", "N", "N", "N", "N", "N", "N", "N", "N", "V", "V", "V", "V", "V", "V", "V", "V", "V", "N", "N", "N", "N", "N", "N", "N", "N", "N", "V", "V", "V", "V", "V", "V", "V", "V", "V", "N", "N", "N", "N", "N", "N", "N", "N", "N", "V", "V", "V", "V", "V", "V", "V", "V", "V", "N", "N", "N", "N", "N", "N", "N", "N", "N", "V", "V", "V", "V", "V", "V", "V", "V", "V", "N", "N", "N", "N", "N", "N", "N", "N", "N", "Bi", "Bi", "Bi", "Bi", "Bi", "Bi", "Bi", "Bi", "Bi", "Bi", "Bi", "Bi", "Bi", "Bi", "Bi", "Bi", "Bi", "Bi", "Bi", "Bi", "Bi", "Bi", "Bi", "Bi", "Bi", "Bi", "Bi", "Bi", "Bi", "Bi", "Bi", "Bi", "Bi", "Bi", "Bi", "Bi"], "positions_angstrom": [[-7.231, -6.138, 5.753], [-7.231, -2.046, 5.753], [-4.337, -6.138, 5.753], [-4.337, -2.046, 5.753], [-7.231, -10.231, 5.753], [-10.125, -6.138, 5.753], [-1.443, -2.046, 5.753], [-4.337, -10.231, 5.753], [-10.125, -10.231, 5.753], [-7.23, -8.184, 5.5], [-7.23, -4.092, 5.5], [-4.336, -8.184, 5.5], [-4.336, -4.092, 5.5], [-7.23, -12.277, 5.5], [-10.124, -8.184, 5.5], [-1.442, -4.092, 5.5], [-4.336, -12.277, 5.5], [-10.124, -12.277, 5.5], [-8.674, -8.189, 6.801], [-8.674, -4.096, 6.801], [-5.78, -8.189, 6.801], [-5.78, -4.096, 6.801], [-5.78, -0.004, 6.801], [-2.886, -8.189, 6.801], [-2.886, -4.096, 6.801], [-2.886, -0.004, 6.801], [-8.674, -0.004, 6.801], [-8.679, -6.142, 6.971], [-8.679, -2.05, 6.971], [-5.785, -6.142, 6.971], [-5.785, -2.05, 6.971], [-8.679, -10.235, 6.971], [-2.891, -6.142, 6.971], [-2.891, -2.05, 6.971], [-5.785, -10.235, 6.971], [-2.891, -10.235, 6.971], [-7.235, -6.139, 8.432], [-7.235, -2.046, 8.432], [-4.341, -6.139, 8.432], [-4.341, -2.046, 8.432], [-7.235, -10.232, 8.432], [-1.447, -6.139, 8.432], [-1.447, -2.046, 8.432], [-4.341, -10.232, 8.432], [-10.129, -10.232, 8.432], [-7.235, -8.185, 8.432], [-7.235, -4.093, 8.432], [-4.341, -8.185, 8.432], [-4.341, -4.093, 8.432], [-4.341, 0.0, 8.432], [-10.129, -8.185, 8.432], [-1.447, -4.093, 8.432], [-1.447, 0.0, 8.432], [-7.235, 0.0, 8.432], [-8.697, -8.052, 9.818], [-8.668, -4.191, 9.792], [-5.773, -8.27, 9.82], [-5.804, -3.972, 9.807], [-5.782, -0.112, 9.796], [-2.888, -8.119, 9.791], [-2.87, -4.18, 9.841], [-2.898, 0.124, 9.79], [0.002, 0.011, 9.816], [-8.681, -6.122, 9.92], [-8.68, -2.073, 9.881], [-5.789, -6.133, 9.878], [-5.79, -2.041, 9.915], [-8.673, -10.23, 9.865], [-2.89, -6.153, 9.918], [-2.912, -2.032, 9.867], [-5.782, -10.219, 9.916], [-2.905, -10.206, 9.888], [-7.19, -6.094, 11.499], [-7.243, -2.065, 11.586], [-4.408, -6.173, 11.459], [-4.292, -2.037, 11.491], [-7.28, -10.235, 11.488], [-1.477, -6.126, 11.66], [-1.485, -2.077, 11.384], [-4.35, -10.234, 11.571], [-10.116, -10.197, 11.38], [-7.233, -8.172, 11.318], [-7.226, -4.07, 11.315], [-4.347, -8.205, 11.324], [-4.333, -4.09, 11.316], [-4.341, 0.006, 11.302], [-10.126, -8.138, 11.324], [-1.462, -4.125, 11.328], [-1.45, 0.009, 11.304], [-7.24, -0.011, 11.306], [-8.654, -8.328, 12.589], [-8.702, -3.96, 12.557], [-5.813, -8.02, 12.607], [-5.754, -4.236, 12.582], [-8.703, -12.094, 12.563], [-2.899, -8.37, 12.563], [-2.92, -3.903, 12.619], [-5.777, -12.442, 12.559], [-2.891, -12.232, 12.584], [-8.668, -6.143, 12.713], [-8.714, -1.978, 12.779], [-5.785, -6.13, 12.899], [-5.782, -2.029, 12.671], [-8.7, -10.214, 12.852], [-2.927, -6.113, 12.709], [-2.881, -2.034, 12.878], [-5.807, -10.22, 12.672], [-2.871, -10.291, 12.824], [-9.769, -12.183, 15.198], [-12.179, -16.286, 15.253], [-14.574, -20.396, 15.291], [-14.038, -12.174, 15.274], [-16.434, -16.221, 15.217], [-10.242, -20.321, 15.183], [-12.398, -21.889, 16.786], [-11.915, -13.695, 16.796], [-14.358, -17.771, 16.784], [-16.808, -21.825, 16.782], [-16.27, -13.62, 16.787], [-9.972, -17.74, 16.776], [-7.32, -11.003, 19.147], [-9.731, -15.096, 19.147], [-12.143, -19.188, 19.147], [-11.66, -11.003, 19.147], [-14.072, -15.096, 19.147], [-16.484, -19.188, 19.147], [-9.57, -12.367, 20.76], [-11.982, -16.46, 20.76], [-14.394, -20.552, 20.76], [-13.911, -12.367, 20.76], [-16.323, -16.46, 20.76], [-10.053, -20.552, 20.76], [-12.304, -21.917, 23.158], [-11.821, -13.731, 23.158], [-14.233, -17.824, 23.158], [-16.645, -21.917, 23.158], [-16.162, -13.731, 23.158], [-9.892, -17.824, 23.158], [-7.32, -11.003, 24.771], [-9.731, -15.096, 24.771], [-12.143, -19.188, 24.771], [-11.66, -11.003, 24.771], [-14.072, -15.096, 24.771], [-16.484, -19.188, 24.771]]}, "work_of_adhesion_is_capped": "The calculated work to part is larger than the metal's own work of cohesion, so the work of adhesion is the latter. The work to part is the interface's, and a margin of under about 0.1 J/m² doesn't settle which would break first.", "run_times": ["search of a film's placings with PET-MAD (144 atoms): 132 s on 16 vCPUs (AMD EPYC).", "r²SCAN+rVV10 relaxation of a slab, 5 runs (36 to 144 atoms): 43 to 1,808 s each on 16 vCPUs (Intel Xeon)."]}